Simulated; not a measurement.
{"formula": "RbK2AsCl6", "space_group": "R3", "property": "electric field gradients and quadrupole couplings", "method": {"name": "r²SCAN+rVV10", "program": "dft", "known_error": "In our tests on 74 crystals, 83 quadrupole couplings of various elements lay typically 10% from the measured ones, and within 25% four times in five, though small ones can be far off."}, "notes": ["The gradients are for atoms at rest. Vzz is the tensor's principal value of largest size. A coupling is the size of eQVzz/h, for the isotope's tabulated quadrupole moment Q (Stone, IAEA, INDC(NDS)-0833, 2021). A site's number counts its element's sites in the structure's order.", "The remaining notes are on the crystal's structure and ground state.", "The gap of a halide in r²SCAN+rVV10 is typically 25 to 35% too narrow, by our tests."], "values": {"sites": {"Rb": {"Vzz_1e21_V_per_m2": 1.55, "asymmetry": 0.0, "isotope": "87Rb", "quadrupole_coupling_size_MHz": 5.01, "highest_NQR_line_MHz": 2.5}, "K1": {"Vzz_1e21_V_per_m2": 1.71, "asymmetry": 0.0, "isotope": "39K", "quadrupole_coupling_size_MHz": 2.49, "highest_NQR_line_MHz": 1.25}, "K2": {"Vzz_1e21_V_per_m2": 0.57, "asymmetry": 0.0, "isotope": "39K", "quadrupole_coupling_size_MHz": 0.826, "highest_NQR_line_MHz": 0.413}, "As": {"Vzz_1e21_V_per_m2": -0.33, "asymmetry": 0.0, "isotope": "75As", "quadrupole_coupling_size_MHz": 2.47, "highest_NQR_line_MHz": 1.23}, "Cl1": {"Vzz_1e21_V_per_m2": 14.3, "asymmetry": 0.07, "Vzz_axis": "towards a neighbouring As", "isotope": "35Cl", "quadrupole_coupling_size_MHz": 28.2, "highest_NQR_line_MHz": 14.1}, "Cl2": {"Vzz_1e21_V_per_m2": 12.1, "asymmetry": 0.06, "Vzz_axis": "towards a neighbouring As", "isotope": "35Cl", "quadrupole_coupling_size_MHz": 23.9, "highest_NQR_line_MHz": 12.0}}}, "structure": {"cell": {"a": 7.599, "c": 18.85}, "sites": [["Rb", "3a", 0, 0, 0], ["K", "3a", 0, 0, 0.2107], ["K", "3a", 0, 0, 0.7251], ["As", "3a", 0, 0, 0.5111], ["Cl", "9b", 0.0177, 0.7496, 0.5901], ["Cl", "9b", 0.0739, 0.3662, 0.1045]], "relaxed_in": "r²SCAN+rVV10", "starting_structure": "a calculated one from the Alexandria database"}, "ground_state": {"method": "r²SCAN+rVV10", "program": "dft", "energy_above_hull_meV_per_atom": 69, "magnetic_order": "none"}, "notes_on_the_results": {"notes": ["By Löwdin's projections, Cl1's p orbital along the axis of Vzz holds 1.66 electrons, and the two across it 1.95 each on average; Cl2's p orbital along the axis of Vzz holds 1.70 electrons, and the two across it 1.95 each on average. These counts move charge from anions to cations, so they compare only between sites with like neighbours, and to about 0.03 electron. In our tests such counts followed large changes of a gradient, but not always those of about 10%."]}, "run_times": {"this_property": ["r²SCAN+rVV10 single point with electric field gradients (10 atoms, 5×5×5 k-mesh): 30 s on 4 vCPUs (Intel Xeon).", "r²SCAN+rVV10 single point (10 atoms, 5×5×5 k-mesh): 39 s on 4 vCPUs (Intel Xeon).", "Together these used 4.6 vCPU-minutes."]}}